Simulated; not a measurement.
{"formula": "MnTiO3", "space_group": "R-3", "property": "the optical frequencies, with the atoms that move in each", "method": {"name": "lattice dynamics at Γ, starting from the crystal as relaxed in BLYP", "program": "our DFT code", "run_in": "BLYP", "as_run": ["Our DFT code calculated the vibrations at Γ by perturbation theory in BLYP, for the relaxed crystal, in its magnetic order."], "in_general": "The harmonic frequencies at the zone centre of the primitive cell are calculated in the ground state's own method and magnetic order, for a metal or an insulator. They leave out the longitudinal shift, anharmonicity and the rest of the zone, so they can't show that a crystal is stable. Against 15 or more crystals' measurements, r²SCAN's and HSE06's highest frequency was typically 2 or 3% off, more if soft. Our DFT code gives the force constants, or VASP the forces on displaced atoms, from which our own scripts take them. The scripts impose the crystal's symmetry and the acoustic sum rule, and find the modes."}, "notes": ["Our DFT code calculated the vibrations at Γ by perturbation theory in BLYP, for the relaxed crystal, in its magnetic order."], "structure": {"cell": {"a": 5.183, "c": 14.507}, "sites": [["Mn", "6c", 0, 0, 0.1427], ["Ti", "6c", 0, 0, 0.3542], ["O", "18f", 0.0134, 0.3708, 0.9221]], "relaxed_in": "BLYP", "starting_structure": "a measured one from the Crystallography Open Database"}, "values": {"lowest_optical_vibration_at_Γ_in_cm⁻¹": 142, "highest_vibration_at_Γ_without_the_longitudinal_shift_in_cm⁻¹": 615}, "notes_on_the_results": {"notes": ["Optical vibrations at Γ in cm⁻¹, each with the element that has the largest share of its kinetic energy: 142 (90% Mn), 168 (×2, 90% Mn), 183 (×2, 57% Mn), 193 (55% Mn), 222 (88% Ti), 245 (×2, 89% O), 247 (×2, 71% O), 290 (×2, 53% O), 339 (80% O), 345 (99% O), 372 (×2, 90% O), 422 (52% O), 428 (×2, 67% O), 430 (100% O), 466 (×2, 86% O), 544 (×2, 85% O), 597 (98% O), 615 (94% O). In a polar crystal these are the transverse frequencies.", "Each element's frequency in cm⁻¹, if one of its atoms moved in every primitive cell, all in step, with the other atoms held, as a root mean square over sites and directions: Mn 171, Ti 313 and O 400. The root mean square of all the frequencies at Γ, with the three acoustic ones as zero, is 348 cm⁻¹."]}, "run_times": {"this_calculation": ["Our DFT code, BLYP DFPT Γ-point phonons with their ground state (10 atoms, 6×6×6 k-mesh, spin-polarised): 3.4 min on 16 vCPUs (Intel Xeon)."]}}